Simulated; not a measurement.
{"film": "amorphous Al–Sn–Zn oxide (Al:Sn:Zn = 1:2:4)", "defect": "one added H", "series": "Added H atoms in amorphous Al–Sn–Zn oxide (Al:Sn:Zn = 1:2:4), from site to site", "method": "Plane-wave PAW DFT in our DFT code, at the one k-point (¼, ¼, ¼) and at the film's own fixed lattice. r²SCAN found the structures, with the middle of a smooth cutoff at 330 eV in the searches and then at 540 eV. HSE06, DD-PBE0 and HISS are single points at those structures, at 510 eV. DD-PBE0 has 1/ε∞ = 0.287 of exact exchange, by the film's calculated ε∞, and HISS is a double range-separated hybrid. An even number of electrons was relaxed without spin, and then tested for a lower magnetic state in r²SCAN, but in the hybrids only at saddles with a narrow gap. \"HSE06, relaxed\" is no single point, but has each structure converged again in HSE06. At each charge DFT relaxed starting structures about the site, and for a full shell that stayed there a learned potential proposed more. The lowest form at the site was taken, which needn't be the lowest in the cell. Where hops were searched, it then settled, step by step, into any lower minimum that it reaches with its electrons kept, either over less than 0.2 eV or, if that minimum is no hop away, by a way no higher than its lowest hop. Values are for the settled form unless they say otherwise. H was searched throughout one sphere, of radius 3.5 Å about an O, so its forms lie at different places. At +1 it's a hydroxyl. At −1 it was searched as H⁻ on metal, and separately as a hydroxyl beside two electrons that metals trap within 4.2 Å of the H, and a level takes the lower of those in each method unless it says otherwise. That second search mostly began by drawing two metals together as the O between them made way, or by making room for a lone pair on any Sn, Sb or Ge. It had no learned potential, hops or settling, so how fast its form arises is unknown, and charge 0 wasn't started from it. A hop moves an O or H by over 1.5 Å to another site, or changes what an H is bonded to. It keeps any trapped electrons at every minimum and saddle on its way, and in r²SCAN has a barrier back of at least 0.15 eV. Its barrier is r²SCAN's highest saddle over the start, with no zero-point energy or correction for images. Where it has several, those within 0.1 eV of that one were tested too, and some lower ones, as where its prefactor is large. Its rate adds the waiting time over any of them that lengthens the wait by a quarter or more in some method. An untested one may still be the slowest. A rate is along that one way, and counts no time in any minimum but the start. A hop's end may fall further. A single hop may be undone, so these aren't the activation energies of diffusion. Climbing-image nudged elastic bands (NEBs) ran towards the likeliest neighbouring minima. A saddle was sought at each hump, and any that converged was relaxed down both sides, until saddles, or NEBs with no hump, joined the two ends, or a few rounds had run. The lowest hops found are given, with each sort of end in turn. Rates are from harmonic transition-state theory with quantum modes and no thermal expansion, times Skodje and Truhlar's tunnelling factor for a parabolic barrier. A prefactor is one saddle's rate divided by exp(−barrier/kT), so it includes the zero-point energy, which the barrier leaves out. Every method's rate has r²SCAN's prefactor, in which any other mode within 15 cm⁻¹ of zero counts as 15. The modes are the whole cell's, at the lower cutoff. Structures and charges are r²SCAN's. A metal counts as bonded to O and to H within 2.35 and 2.2 Å for Al, 2.6 and 2.35 Å for Sn and 2.5 and 2.25 Å for Zn. A bond to O is broken or made if it passes that by 0.15 Å on both sides. Coordinates are in Å from the O, the vacant site, the H or the middle of two H.", "film's_making": "The film is modelled by 6 cubic and periodic cells of 165 atoms, with no surface and no hydrogen of their own. They're fully oxidised (Al at +3, Sn at +4, Zn at +2), so no cation dopes them, and they have no carriers. A learned potential cooled each from a melt, at 30 K/ps from 1,900 to 700 K, at no pressure. Its cations began mixed at random, and cells so small can't show whether they would separate. r²SCAN relaxed the cells to zero pressure, though a cube keeps a shear stress, mostly of 1 to 2 GPa, and aged them: it put a vacancy (neutral, and +2) or a proton at each O, or a hydride beside each metal atom, relaxed, undid that and relaxed again, and kept forms that were over 0.04 eV lower with no O–O or metal–metal bond. A wider search can still find lower ones. A sputtered or ALD film isn't made so, and its structure may differ.", "known_errors": "A random sample of defects was repeated, across some tens of amorphous oxides of In or Sn with various other cations. At the same structures, 55 r²SCAN barriers differed in VASP by 0.04 eV (root mean square; 5% of their mean). Against the RPA at the same structures, 227 barriers differed by 14% of their mean in r²SCAN, 8% in HSE06, 7% in DD-PBE0 and 18% in HISS (root mean squares). On average r²SCAN's were 7% lower, and HISS's 7% higher. The following tests are of the same methods in amorphous In–Ga–Zn oxides, and not in this film. At 34 sites r²SCAN's search was repeated with twice the effort and another seed. Of their 50 lowest barriers, 37 stayed within 0.05 eV. The rest moved by a median of 24%, and three several-fold, mostly as the defect began in another form. At the full cutoff and with opposite finite differences, 12 hops' r²SCAN prefactors moved by 0.08 of a decade (root mean square; 20%), but the harmonic approximation itself wasn't tested. Converged again in cells eight times as large, in r²SCAN at the lower cutoff, 61 barriers moved by 0.10 eV (root mean square; 12% of their mean), and most where the defect rearranges the film widely. Nine more had saddles whose filled level lay over r²SCAN's conduction edge or within 0.3 eV of it, and at least four of those ionised. Even with their electrons kept at the defect, the nine fell by 25% on average (17% in HSE06 at those structures), and two by over 75%. ", "lab_check": "Nothing that this method gives for defects in this film has been checked against measurements. Against six measured amorphous oxides with Sn or Mg, HSE06's gaps were on average 31% too narrow, and HISS's and DD-PBE0's 12 and 15% off (root mean squares). What follows is of the same method in oxides of In, Ga and Zn alone. We found no measurement of single hops in a film, or of H⁻'s, so only H⁺'s long-range diffusion was tested. For H⁺ in crystalline In₂O₃, HSE06's diffusivity at 450 °C was 6 times the measured one, within our bar of 30 times, but its activation energy was 44% (0.21 eV) too high, which misses our bar of 25%. In amorphous InGaZnO₄, HSE06's diffusivity (a geometric mean of eight cells) was off from four measured ones by a factor of 12 (from the logarithms' root mean square), within the bar of 30, being about 12 times too low at 100 °C and 19 times too high at 400. Its activation energy was 54% (0.44 eV) over the slope through those four, which misses the bar of 25%, and the other methods' were 46 to 68% over. The search was widened after the first comparison, in which HSE06 had a factor of 14 and 61%. The four are from one study, by way of a later paper's figure, of films rich in H whose ratio we took to be 1:1:1, and don't lie on one line: deuterium's slope up to 200 °C is 0.89 eV, and H's from 300 °C is 1.29. In crystalline ZnO, where we set no bar as measured slopes disagree, HSE06's diffusivity at 300 °C was about 85 times two measured ones, which traps may lower. Models of films' anneals and transistors' drift that were built on like calculations have missed their tests against measurements.", "cell": {"atoms": "Al10 Sn20 Zn40 O95", "side_Å": 12.66, "film's_density_g/cm³": 5.56}, "site": "cell 5, site 91, an O that was chosen at random, apart from its cell's others", "charges": [{"charge": "+1", "start": {"hydrogen_is": "a hydroxyl", "hydrogen": [{"nearest_O_Å": 0.986, "next_O_Å": 1.87, "between_those_O_Å": 2.85, "nearest_O's_metals": "Zn at 2.04 Å (4 O), Sn at 2.25 Å (6 O), Sn at 2.45 Å (6 O)", "Bader_charge_e": 0.6}]}, "search": "17 relaxations at neighbouring places, 31 NEBs and 40 saddles", "hops": [{"hop": "the proton moves to another O", "saddles_on_the_way": 1, "H_moves_Å": [1.04], "film's_change": {"furthest_move": "Sn by 0.22 Å"}, "saddle": {"its_unstable_mode_moves_most": "H", "hydrogen": [{"nearest_O_Å": 1.193, "next_O_Å": 1.31, "between_those_O_Å": 2.49, "nearest_O's_metals": "Zn at 2.06 Å (4 O), Zn at 2.07 Å (4 O), Sn at 2.19 Å (5 O)", "Bader_charge_e": 0.61}], "atoms_within_3.5_Å_of_the_moving_H_xyz": "H 0.00 0.00 0.00; O -0.51 -0.91 -0.58; O 0.70 0.77 0.80; Zn -0.37 -2.00 1.18; Zn 1.24 -1.86 -1.11; O -1.45 2.10 -0.43; O 1.31 1.91 -1.61; Sn 2.62 1.08 -0.27; Sn -0.96 2.21 1.52; Zn 1.09 0.36 2.75; O 2.76 -0.73 -1.10; Sn -2.06 -1.05 -2.12; O 0.60 -1.47 2.78; O -0.71 0.04 -3.15; Sn -0.53 2.03 -2.48; O 1.27 -2.97 0.62; Zn -3.02 -0.70 1.15; O -2.40 0.87 2.12", "imaginary_wavenumber_cm⁻¹": 1041}, "end": {"hydrogen_is": "a hydroxyl", "hydrogen": [{"nearest_O_Å": 0.983, "next_O_Å": 2.02, "between_those_O_Å": 2.85, "nearest_O's_metals": "Zn at 2.12 Å (4 O), Zn at 2.12 Å (4 O), Sn at 2.19 Å (5 O)", "Bader_charge_e": 0.61}]}, "end_over_the_start_eV": {"r²SCAN": 0.19, "HSE06": 0.21, "DD-PBE0": 0.21, "HISS": 0.2, "HSE06, relaxed": 0.21}, "barrier_eV": {"r²SCAN": 0.41, "HSE06": 0.46, "DD-PBE0": 0.49, "HISS": 0.56, "HSE06, relaxed": 0.47}, "barrier's_range_across_methods": {"eV": 0.15, "percent_of_their_mean": 32}, "zero-point_change_eV": -0.14, "rates": {"100 °C": {"prefactor_THz": 680.0, "log10_of_the_rate_per_second": {"r²SCAN": 9.4, "HSE06": 8.6, "DD-PBE0": 8.2, "HISS": 7.3, "HSE06, relaxed": 8.5}, "range_in_decades": 2.0, "H's_rate_over_D's": 4.4}, "250 °C": {"prefactor_THz": 180.0, "log10_of_the_rate_per_second": {"r²SCAN": 10.4, "HSE06": 9.8, "DD-PBE0": 9.5, "HISS": 8.9, "HSE06, relaxed": 9.8}, "range_in_decades": 1.5, "H's_rate_over_D's": 2.9}, "400 °C": {"prefactor_THz": 95.0, "log10_of_the_rate_per_second": {"r²SCAN": 10.9, "HSE06": 10.5, "DD-PBE0": 10.3, "HISS": 9.8, "HSE06, relaxed": 10.5}, "range_in_decades": 1.1, "H's_rate_over_D's": 2.3}}}, {"hop": "the proton moves to another O", "saddles_on_the_way": 2, "H_moves_Å": [3.67], "film's_change": {"furthest_move": "Zn by 0.37 Å", "bonds_broken": "1 Zn–O"}, "saddle": {"its_unstable_mode_moves_most": "H", "hydrogen": [{"nearest_O_Å": 1.165, "next_O_Å": 1.32, "between_those_O_Å": 2.37, "nearest_O's_metals": "Zn at 2.07 Å (4 O), Sn at 2.14 Å (6 O), Sn at 2.15 Å (6 O)", "Bader_charge_e": 0.62}], "atoms_within_3.5_Å_of_the_moving_H_xyz": "H 0.00 0.00 0.00; O 0.99 0.48 -0.37; O -0.75 -1.08 -0.05; O -1.44 1.51 0.25; Sn 0.89 -1.35 -1.47; Zn 2.14 -0.34 1.15; Zn -0.89 1.67 -1.60; Zn -0.64 -1.95 1.72; Sn -2.68 -0.13 0.40; O -0.48 -0.52 -2.74; O 0.94 -1.23 2.48; O 2.25 -1.94 -0.05; O -2.07 -0.61 2.38; Sn 2.34 1.67 -1.53; O 2.23 -0.19 -2.63", "imaginary_wavenumber_cm⁻¹": 1090}, "end": {"hydrogen_is": "a hydroxyl", "hydrogen": [{"nearest_O_Å": 1.007, "next_O_Å": 1.59, "between_those_O_Å": 2.54, "nearest_O's_metals": "Zn at 2.10 Å (4 O), Sn at 2.13 Å (6 O), Sn at 2.21 Å (6 O)", "Bader_charge_e": 0.65}]}, "end_over_the_start_eV": {"r²SCAN": -0.02, "HSE06": 0.0, "DD-PBE0": 0.0, "HISS": -0.04, "HSE06, relaxed": 0.0}, "barrier_eV": {"r²SCAN": 0.95, "HSE06": 0.97, "DD-PBE0": 0.98, "HISS": 0.99, "HSE06, relaxed": 0.97}, "barrier's_range_across_methods": {"eV": 0.04, "percent_of_their_mean": 4}, "zero-point_change_eV": -0.11, "rates": {"100 °C": {"prefactor_THz": 310.0, "log10_of_the_rate_per_second": {"r²SCAN": 1.6, "HSE06": 1.4, "DD-PBE0": 1.3, "HISS": 1.1, "HSE06, relaxed": 1.4}, "range_in_decades": 0.6, "H's_rate_over_D's": 5.5}, "250 °C": {"prefactor_THz": 83.0, "log10_of_the_rate_per_second": {"r²SCAN": 4.8, "HSE06": 4.6, "DD-PBE0": 4.5, "HISS": 4.3, "HSE06, relaxed": 4.6}, "range_in_decades": 0.4, "H's_rate_over_D's": 3.1}, "400 °C": {"prefactor_THz": 44.0, "log10_of_the_rate_per_second": {"r²SCAN": 6.5, "HSE06": 6.4, "DD-PBE0": 6.3, "HISS": 6.2, "HSE06, relaxed": 6.4}, "range_in_decades": 0.3, "H's_rate_over_D's": 2.4}}}, {"hop": "the proton moves to another O", "saddles_on_the_way": 2, "H_moves_Å": [3.71], "film's_change": {"furthest_move": "O by 0.32 Å"}, "saddle": {"its_unstable_mode_moves_most": "H", "hydrogen": [{"nearest_O_Å": 1.182, "next_O_Å": 1.34, "between_those_O_Å": 2.39, "nearest_O's_metals": "Zn at 1.99 Å (6 O), Sn at 2.12 Å (6 O), Sn at 2.20 Å (6 O)", "Bader_charge_e": 0.61}], "atoms_within_3.5_Å_of_the_moving_H_xyz": "H 0.00 0.00 0.00; O -0.63 1.00 -0.01; O -0.07 -1.31 -0.25; O 1.85 0.37 -0.69; Sn -2.11 -0.49 0.15; Zn -0.04 1.31 -1.89; Zn 0.06 -2.21 1.50; O -1.43 -0.94 2.10; Sn 1.60 -1.48 -1.62; Zn 2.70 -0.48 0.91; O 0.26 -0.68 -2.96; O -2.50 -0.56 -1.81; O 1.63 -1.47 2.26; Sn -1.81 2.82 0.38; O -3.19 1.28 0.50", "imaginary_wavenumber_cm⁻¹": 1247}, "end": {"hydrogen_is": "a hydroxyl", "hydrogen": [{"nearest_O_Å": 1.009, "next_O_Å": 1.6, "between_those_O_Å": 2.5, "nearest_O's_metals": "Zn at 2.05 Å (5 O), Sn at 2.18 Å (6 O), Sn at 2.20 Å (6 O)", "Bader_charge_e": 0.65}]}, "end_over_the_start_eV": {"r²SCAN": 0.08, "HSE06": 0.08, "DD-PBE0": 0.07, "HISS": 0.03, "HSE06, relaxed": 0.09}, "barrier_eV": {"r²SCAN": 1.17, "HSE06": 1.18, "DD-PBE0": 1.19, "HISS": 1.22, "HSE06, relaxed": 1.18}, "barrier's_range_across_methods": {"eV": 0.05, "percent_of_their_mean": 4}, "zero-point_change_eV": -0.11, "rates": {"100 °C": {"prefactor_THz": 400.0, "log10_of_the_rate_per_second": {"r²SCAN": -1.2, "HSE06": -1.3, "DD-PBE0": -1.5, "HISS": -1.8, "HSE06, relaxed": -1.3}, "range_in_decades": 0.7, "H's_rate_over_D's": 7.1}, "250 °C": {"prefactor_THz": 83.0, "log10_of_the_rate_per_second": {"r²SCAN": 2.7, "HSE06": 2.6, "DD-PBE0": 2.5, "HISS": 2.2, "HSE06, relaxed": 2.6}, "range_in_decades": 0.5, "H's_rate_over_D's": 3.4}, "400 °C": {"prefactor_THz": 41.0, "log10_of_the_rate_per_second": {"r²SCAN": 4.9, "HSE06": 4.8, "DD-PBE0": 4.7, "HISS": 4.5, "HSE06, relaxed": 4.8}, "range_in_decades": 0.4, "H's_rate_over_D's": 2.5}}}]}, {"charge": "−1", "start": {"hydrogen_is": "H on metal", "hydrogen": [{"nearest_O_Å": 2.335, "its_metals": "Zn at 1.63 Å (4 O), Zn at 1.78 Å (4 O)", "Bader_charge_e": -0.43}]}, "search": "22 relaxations at neighbouring places, 16 NEBs and 22 saddles", "ionising": "It can give electrons to the conduction band, as it becomes a hydroxyl. In r²SCAN the lowest such way found has its top 0.92 eV over the start. That is only an upper bound, and has no rate, since the band lies well over its true edge at this k-point.", "hops": [{"hop": "H moves among the metals", "saddles_on_the_way": 2, "at_the_highest": "a rearrangement on the way", "H_moves_Å": [2.08], "film's_change": {"furthest_move": "O by 0.87 Å", "move_over_0.5_Å": "2 O and 2 Zn", "bonds_broken": "2 Zn–O", "bonds_made": "2 Zn–O"}, "saddle": {"its_unstable_mode_moves_most": "H", "hydrogen": [{"nearest_O_Å": 2.435, "its_metals": "Zn at 1.67 Å (4 O), Zn at 1.93 Å (4 O)", "Bader_charge_e": -0.43}], "atoms_within_3.5_Å_of_the_moving_H_xyz": "H 0.00 0.00 0.00; Zn -1.17 -0.38 -1.13; Zn 1.54 -1.13 -0.24; Zn -0.78 -1.80 1.29; O 0.20 -1.91 -1.50; O -1.75 -0.10 1.76; O 0.43 2.42 0.97; O 1.18 -1.88 1.64; O 2.22 -0.21 -1.93; O -0.74 0.30 -2.89; Sn -1.16 1.81 2.14; O 2.90 0.92 0.74; Zn 2.60 1.53 -1.23; O -3.07 0.45 -1.18; O 0.56 1.00 3.14; Zn -0.16 2.08 -2.66; Zn 0.78 -1.04 -3.21; Zn -3.37 0.42 0.80", "imaginary_wavenumber_cm⁻¹": 90}, "end": {"hydrogen_is": "H on metal", "hydrogen": [{"nearest_O_Å": 2.422, "its_metals": "Zn at 1.65 Å (4 O), Zn at 1.70 Å (3 O)", "Bader_charge_e": -0.41}]}, "end_over_the_start_eV": {"r²SCAN": 0.11, "HSE06": 0.05, "DD-PBE0": 0.03, "HISS": -0.03, "HSE06, relaxed": 0.05}, "barrier_eV": {"r²SCAN": 0.3, "HSE06": 0.25, "DD-PBE0": 0.23, "HISS": 0.2, "HSE06, relaxed": 0.25}, "barrier's_range_across_methods": {"eV": 0.1, "percent_of_their_mean": 40}, "zero-point_change_eV": -0.01, "other_saddles_that_slow_it": [{"over_r²SCAN's_highest_eV": {"r²SCAN": -0.07, "HSE06": -0.04, "DD-PBE0": -0.02, "HISS": 0.01}, "imaginary_wavenumber_cm⁻¹": 119, "zero-point_change_eV": -0.04, "prefactor_THz": {"100 °C": 24.0, "250 °C": 21.0, "400 °C": 19.0}}], "rates": {"100 °C": {"prefactor_THz": 4.4, "log10_of_the_rate_per_second": {"r²SCAN": 8.6, "HSE06": 9.3, "DD-PBE0": 9.5, "HISS": 9.8, "HSE06, relaxed": 9.3}, "range_in_decades": 1.2, "H's_rate_over_D's": 1.3}, "250 °C": {"prefactor_THz": 4.1, "log10_of_the_rate_per_second": {"r²SCAN": 9.8, "HSE06": 10.2, "DD-PBE0": 10.4, "HISS": 10.6, "HSE06, relaxed": 10.2}, "range_in_decades": 0.8, "H's_rate_over_D's": 1.2}, "400 °C": {"prefactor_THz": 4.0, "log10_of_the_rate_per_second": {"r²SCAN": 10.4, "HSE06": 10.7, "DD-PBE0": 10.8, "HISS": 11.0, "HSE06, relaxed": 10.7}, "range_in_decades": 0.6, "H's_rate_over_D's": 1.1}}, "notes": ["Its rates, and H's over D's (in r²SCAN), count the other saddle given too, while the barrier and the prefactor beside them are those of r²SCAN's highest alone. A height over it is from single points at both saddles, as the search left them, with spin tested only at a narrow gap. Relaxed HSE06 takes HSE06's."]}, {"hop": "H moves among the metals", "saddles_on_the_way": 1, "H_moves_Å": [2.34], "film's_change": {"furthest_move": "O by 1.32 Å", "move_over_0.5_Å": "2 O and 1 Zn", "bonds_broken": "1 Sn–O and 1 Zn–O", "bonds_made": "3 Zn–O"}, "saddle": {"its_unstable_mode_moves_most": "H", "hydrogen": [{"nearest_O_Å": 2.334, "its_metals": "Sn at 1.89 Å (6 O), Zn at 1.92 Å (5 O), Zn at 1.97 Å (4 O)", "Bader_charge_e": -0.44}], "atoms_within_3.5_Å_of_the_moving_H_xyz": "H 0.00 0.00 0.00; Sn -1.63 0.96 -0.06; Zn 0.12 -1.91 0.13; Zn 1.30 0.43 -1.41; O -0.01 2.14 -0.92; O 0.84 -1.45 -1.67; O -1.96 -1.50 0.07; O -1.22 0.70 2.06; O 0.15 -1.68 2.25; Zn -1.81 -1.17 2.03; O -1.86 0.78 -2.21; O 2.11 0.73 2.03; Sn 0.50 0.17 3.18; O 2.92 1.19 -0.72; Zn 2.28 2.24 0.77", "imaginary_wavenumber_cm⁻¹": 96}, "end": {"hydrogen_is": "H on metal", "hydrogen": [{"nearest_O_Å": 2.184, "its_metals": "Sn at 1.71 Å (5 O), Zn at 2.21 Å (5 O)", "Bader_charge_e": -0.33}]}, "end_over_the_start_eV": {"r²SCAN": 0.15, "HSE06": 0.11, "DD-PBE0": 0.11, "HISS": 0.13, "HSE06, relaxed": 0.1}, "barrier_eV": {"r²SCAN": 0.38, "HSE06": 0.42, "DD-PBE0": 0.44, "HISS": 0.54, "HSE06, relaxed": 0.41}, "barrier's_range_across_methods": {"eV": 0.16, "percent_of_their_mean": 37}, "zero-point_change_eV": -0.05, "rates": {"100 °C": {"prefactor_THz": 23.0, "log10_of_the_rate_per_second": {"r²SCAN": 8.2, "HSE06": 7.7, "DD-PBE0": 7.4, "HISS": 6.0, "HSE06, relaxed": 7.8}, "range_in_decades": 2.2, "H's_rate_over_D's": 1.1}, "250 °C": {"prefactor_THz": 18.0, "log10_of_the_rate_per_second": {"r²SCAN": 9.6, "HSE06": 9.2, "DD-PBE0": 9.0, "HISS": 8.0, "HSE06, relaxed": 9.3}, "range_in_decades": 1.6, "H's_rate_over_D's": 1.1}, "400 °C": {"prefactor_THz": 16.0, "log10_of_the_rate_per_second": {"r²SCAN": 10.4, "HSE06": 10.1, "DD-PBE0": 9.9, "HISS": 9.1, "HSE06, relaxed": 10.1}, "range_in_decades": 1.2, "H's_rate_over_D's": 1.1}}}]}], "note_on_the_runs": "A run of rough relaxations has up to four, with the time of all and the steps of the longest.", "run_times": ["rough r²SCAN relaxations of a search, in our DFT code, 11 runs (166 atoms): 112 to 1,260 s each on 4 vCPUs (AMD EPYC, Intel Xeon).", "rough r²SCAN bands, with their saddles and descents, in our DFT code, 47 runs (166 atoms): 138 to 8,516 s each on 4 vCPUs (AMD EPYC, Intel Xeon).", "r²SCAN saddle search and single point, in our DFT code, 6 runs (166 atoms): 662 to 1,284 s each on 8 vCPUs (Intel Xeon).", "single points in HSE06, DD-PBE0, HISS, with the search for lower states, in our DFT code, 10 runs (166 atoms): 40 to 65 s each on one H100.", "HSE06 saddle search and single point, in our DFT code, 5 runs (166 atoms): 28 to 44 s each on one H100.", "r²SCAN relaxation and single point, in our DFT code, 5 runs (166 atoms): 163 to 683 s each on 8 vCPUs (AMD EPYC, Intel Xeon).", "HSE06 relaxation and single point, in our DFT code, 5 runs (166 atoms): 21 to 23 s each on one H100.", "the whole cell's rough r²SCAN force constants, by finite differences, in our DFT code, 8 runs (166 atoms): 172 to 243 s each on one H100.", "single points in r²SCAN, HSE06, DD-PBE0, HISS, with the search for lower states, in our DFT code, 2 runs (166 atoms): 43 to 46 s each on one H100."]}